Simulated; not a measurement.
{"formula": "Na4HfTe4", "space_group": "I-42m", "property": "effective masses", "method": {"name": "r²SCAN+rVV10 without spin–orbit coupling or phonons, as the bare bands' conductivity masses, averaged over each edge's carriers at 300 K", "program": "The DFT code and BoltzTraP2 26.3.1", "known_error": "We have no test on bands as narrow as its holes', whose masses depend strongly on the functional, and whose real carriers often hop as small polarons, while in our tests the electrons' masses of 12 semiconductors were 8% off HSE06's."}, "notes": ["A carrier's mass is the harmonic mean over directions.", "The distance to the next band is the least at one k-point, among the states within 0.1 eV of the edge.", "Spin–orbit coupling on its heavy atoms can change the masses markedly.", "Coordinates of k are in the reciprocal axes of the conventional cell.", "The remaining notes are on the crystal's structure and ground state.", "The gap in r²SCAN+rVV10 is typically 20 to 30% too narrow, by our tests.", "With spin–orbit coupling a gap in r²SCAN+rVV10 is usually too narrow, so it needn't be nearer the real one than the gap without."], "structure": {"cell": {"a": 7.393, "c": 12.429}, "sites": [["Na", "4c", 0, 0.5, 0], ["Na", "4e", 0, 0, 0.3042], ["Hf", "2a", 0, 0, 0], ["Te", "8i", 0.2124, 0.2124, 0.1273]], "relaxed_in": "r²SCAN+rVV10", "starting_structure": "a calculated one from the Alexandria database"}, "values": {"electron_mass_mₑ": 0.88, "electron_masses_by_direction_mₑ": {"in the ab plane": 0.62, "along c": 5.1}, "electron_density_of_states_mass_mₑ": 1.4, "effective_density_of_conduction_states_at_300_K_per_cm3": 4.1e+19, "conduction_bottom_at": "zone-boundary point k = (0, 0, 1)", "distance_to_the_next_conduction_band_eV": 0.26, "hole_mass_mₑ": 3.6, "hole_masses_by_direction_mₑ": {"in the ab plane": 3.0, "along c": 5.7}, "hole_density_of_states_mass_mₑ": 4.9, "effective_density_of_valence_states_at_300_K_per_cm3": 2.8e+20, "valence_top_at": "zone-boundary point k = (0.5, 0.5, 0)", "distance_to_the_next_valence_band_eV": 0.0}, "ground_state": {"method": "r²SCAN+rVV10", "program": "dft", "energy_above_hull_meV_per_atom": 111, "magnetic_order": "none"}, "run_times": {"this_property": ["r²SCAN+rVV10 single point with band energies, 2 runs (9 atoms, 3×3×3 k-mesh): 12 s (bands at 22 k-points) and 15 s (bands at 34 k-points) on 4 vCPUs (Intel Xeon).", "r²SCAN+rVV10 single point with band energies, 4 runs (9 atoms, 3×3×3 k-mesh): from 22 s (bands at 247 k-points) to 36 s (bands at 320 k-points) on 16 vCPUs (Intel Xeon), summing to 1.9 min.", "BoltzTraP2, band interpolation and Boltzmann transport (9 atoms, 5 bands, 395 irreducible k-points): 8 s on 4 vCPUs (AMD EPYC).", "Together these used 32 vCPU-minutes."]}}